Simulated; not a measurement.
{"formula": "Cr2Rh3Ir3", "space_group": "Pm", "property": "plasma frequency and Fermi velocity", "method": {"name": "r²SCAN", "program": "The DFT code and BoltzTraP2 26.3.1", "known_error": "In our tests on 28 metals, its plasma frequencies missed the measured ones by 13% in the median and were mostly too high, most of all in the magnets Fe and FeSn, at 1.7 and 2.6 times the measured."}, "notes": ["BoltzTraP2 interpolated the bands from 3746 irreducible k-points. The sums over the Fermi surface are at 300 K, without spin–orbit coupling. The plasma frequency is Drude's, unscreened. All electrons are taken to have one mean free path λ, which isn't calculated. Correlations that make electrons heavier are left out.", "These are the figures of the magnetic order that is given, and can change much with that order.", "The remaining notes are on the crystal's structure and ground state.", "r²SCAN puts the magnetic metals Cr, Fe and Co too low in energy beside many of their compounds, so one that has been made can seem unstable, most of all where that element is among its competing phases.", "r²SCAN can give a metal moments that are too large, or that the real one lacks, and can choose the wrong order."], "caution": "The crystal's structure or ground state is in some doubt; see the notes after the results.", "values": {"plasma_frequency_eV": 4.31, "rms_fermi_velocity_1e5_m_per_s": 3.28, "resistivity_times_mean_free_path_1e-16_ohm_m2": 9.28, "lowest_plasma_frequency_eV": 3.26, "highest_plasma_frequency_eV": 4.78, "resistivity_times_mean_free_path_along_best_axis_1e-16_ohm_m2": 7.77, "resistivity_times_mean_free_path_along_worst_axis_1e-16_ohm_m2": 14.5}, "structure": {"cell": {"a": 5.393, "b": 4.303, "c": 5.404, "beta": 119.82}, "sites": [["Cr", "1a", 0, 0, 0], ["Cr", "1b", 0.3354, 0.5, 0.672], ["Rh", "1a", 0.0035, 0, 0.5032], ["Rh", "1a", 0.4988, 0, 0.5044], ["Rh", "1b", 0.8367, 0.5, 0.1686], ["Ir", "1a", 0.5, 0, 0.9993], ["Ir", "1b", 0.3314, 0.5, 0.1684], ["Ir", "1b", 0.8356, 0.5, 0.6723]], "relaxed_in": "r²SCAN", "starting_structure": "a calculated one from the Open Quantum Materials Database"}, "ground_state": {"method": "r²SCAN", "program": "dft", "energy_above_hull_meV_per_atom": 33, "magnetic_order": "antiferromagnetic", "kind_of_order_is_decided_in_this_method": false}, "notes_on_the_results": {"notes": ["The plasma frequency is 4.78 eV at 5° from the normal to the bc plane, 4.71 at 5° from c and 3.26 along b, with a root mean square of 4.31. On their own k-mesh, these sums have 0.90 states per eV and atom at the Fermi level.", "The resistivity times λ is 7.77 × 10⁻¹⁶ Ω m² at 2° from the normal to the bc plane, 7.97 at 2° from c and 14.5 along b, with a harmonic mean of 9.28.", "The remaining notes are on the crystal's structure and ground state.", "Another structure of this formula, one from our own calculations in space group Amm2, lies 7 meV per atom below the crystal.", "The magnetic order is undecided, since the lowest states are too close to rank with confidence.", "In its magnetic order, a distortion shifts atoms by up to 0.02 Å, which is averaged out in the structure that is given."]}, "run_times": {"this_property": ["r²SCAN single point with band energies, 23 runs (16 atoms, 432 k-points, spin-polarised): from 2.2 min (bands at 312 k-points) to 3.2 min (bands at 320 k-points) on 16 vCPUs (AMD EPYC), summing to 60 min.", "BoltzTraP2, band interpolation and Boltzmann transport, 3 runs (16 atoms, 40 bands): from 7 s (484 irreducible k-points) to 16 s (1,378 irreducible k-points) on 4 vCPUs (Intel Xeon), summing to 31 s.", "BoltzTraP2, band interpolation and Boltzmann transport (16 atoms, 40 bands, 3,746 irreducible k-points): 57 s on 32 vCPUs (Intel Xeon).", "Together these used 16 vCPU-hours."]}}